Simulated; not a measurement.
{"formula": "SrLaAuSe3", "space_group": "Cmcm", "property": "orbital make-up of the electronic states", "method": {"name": "r²SCAN+rVV10, with Löwdin's projections of the states", "program": "our DFT code", "known_error": "In our tests on 61 crystals, our DFT code and VASP agreed within 0.05 eV on a centre and 1 point on a share nine times in ten, but another choice of orbitals often changes a share by 10 to 60% of itself, and typically moves a centre by 0.1 eV, or by 0.3 for an early metal's d and 0.7 for a metal's p."}, "notes": ["Our DFT code projects the states on free atoms' orbitals, made orthogonal by Löwdin's method, and our own script averages over energy, so counts and shares are approximate.", "A shell's centre is the mean energy of the middle 80% of its filled states, over all its element's atoms, and its marks are the means around their 10% and 90% points. Its count includes its share of the bonds, so a formally empty shell has one too.", "Energies are from the valence-band top, and states are counted down to −12 eV, or −17 for La 5d and Se 4p. A shell may have gaps between its marks, so its centre is a mean and needn't be a level. Weight in a distant band can pull a mark far out, and the centre too.", "The shares of the highest filled and the lowest empty state are means over any states that are degenerate with them. Those within 0.3 eV can differ, since a flatter band nearby can outweigh that state.", "The rest of the states lies in shells that aren't named, such as most elements' outer s, or in no orbital, as between the atoms. At the lowest empty state it is so large that the named shells are a poor description. Most metals' empty p shells aren't projected on, so their neighbours' counts and shares take in part of that weight.", "The empty d shell of Sr is projected on for the shares, and not for the counts.", "The d shells of Sr and La are wide enough to take in part of the neighbours' states, so their weight in the filled states can be too high.", "The f shell of La is empty in the free atom, so its count is mixed in from other states, and its weight in the filled states depends much on the projection.", "These states are calculated without spin–orbit coupling, which would split Au 5d and Se 4p.", "The remaining notes are on the crystal's structure and ground state.", "The gap in r²SCAN+rVV10 is typically 20 to 30% too narrow, by our tests."], "structure": {"cell": {"a": 4.232, "b": 13.794, "c": 11.022}, "sites": [["Sr", "4c", 0, 0.2445, 0.25], ["La", "4a", 0, 0, 0], ["Au", "4c", 0, 0.5301, 0.25], ["Se", "4c", 0, 0.9097, 0.25], ["Se", "8f", 0, 0.3521, 0.5657]], "relaxed_in": "r²SCAN+rVV10", "starting_structure": "a calculated one from the Alexandria database"}, "values": {"filled_shells": {"La 5d": {"electrons_per_atom": 1.9, "centre_eV": null, "lower_mark_eV": null, "upper_mark_eV": -0.9}, "La 4f": {"electrons_per_atom": 0.2, "centre_eV": -1.27, "lower_mark_eV": -3.6, "upper_mark_eV": -0.3}, "Au 5d": {"electrons_per_atom": 9.6, "centre_eV": -3.71, "lower_mark_eV": -4.6, "upper_mark_eV": -1.2}, "Se 4p": {"electrons_per_atom": 4.9, "centre_eV": -2.32, "lower_mark_eV": -4.6, "upper_mark_eV": -0.7}}, "shares_within_0.3_eV_of_the_valence_band_top_percent": {"Se 4p": 68, "Au 5d": 20, "La 4f": 4, "La 5d": 3, "Sr 4d": 3, "the rest": 3}, "shares_within_0.3_eV_of_the_conduction_band_bottom_percent": {"La 5d": 46, "Sr 4d": 15, "Se 4p": 11, "Au 5d": 3, "La 4f": 2, "the rest": 24}, "shares_of_the_highest_filled_state_percent": {"Se 4p": 73, "Au 5d": 19, "La 4f": 5, "Sr 4d": 2, "the rest": 1}, "shares_of_the_lowest_empty_state_percent": {"Se 4p": 20, "La 5d": 9, "the rest": 70}}, "ground_state": {"method": "r²SCAN+rVV10", "program": "our DFT code", "energy_above_hull_meV_per_atom": 69, "magnetic_order": "none"}, "notes_on_the_results": {"notes": ["Part of La 5d lies far down, among the s bands, which pull its lower mark down to −10.8 eV, and can pull its centre too, which comes out at −3.19 eV, so neither is given as a value."]}, "run_times": {"this_property": ["Our DFT code, r²SCAN+rVV10 single point with density of states, 2 runs (12 atoms, 108 k-points, 980-point k-mesh for the density of states): 42 to 46 s each on 16 vCPUs (AMD EPYC).", "Of these, the runs added for the analysis of the shells (methods run: r²SCAN+rVV10) used 11 vCPU-minutes.", "Of these, the runs added for the analysis of the band edges (methods run: r²SCAN+rVV10) used 12 vCPU-minutes.", "A calculation may also rest on runs that weren't added for it."]}}